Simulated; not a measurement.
{"formula": "Y2Mn2B2C", "space_group": "C2/m", "property": "orbital make-up of the electronic states", "method": {"name": "r²SCAN, with Löwdin's projections of the states", "program": "our DFT code", "known_error": "In our tests on 61 crystals, our DFT code and VASP agreed within 0.05 eV on a centre and 1 point on a share nine times in ten, but another choice of orbitals often changes a share by 10 to 60% of itself, and typically moves a centre by 0.1 eV, or by 0.3 for an early metal's d and 0.7 for a metal's p."}, "notes": ["Our DFT code projects the states on free atoms' orbitals, made orthogonal by Löwdin's method, and our own script averages over energy, so counts and shares are approximate.", "A shell's centre is the mean energy of the middle 80% of its filled states, over all its element's atoms, and its marks are the means around their 10% and 90% points. Its count includes its share of the bonds, so a formally empty shell has one too.", "Energies are from the Fermi level, and states are counted down to −12 eV, or −17 for Y 4d, B 2p and C 2p. A shell may have gaps between its marks, so its centre is a mean and needn't be a level. Weight in a distant band can pull a mark far out, and the centre too.", "Densities of states are of both spins, and are converged to about 5%, except beside narrow peaks and in dips. Those at the Fermi level are averaged over about 0.1 eV, so beside a steep edge they take in its tail.", "The rest of the states lies in shells that aren't named, such as most elements' outer s, or in no orbital, as between the atoms. Most metals' empty p shells aren't projected on, so their neighbours' counts and shares take in part of that weight.", "The d shell of Y is wide enough to take in part of the neighbours' states, so its weight in the filled states and at the Fermi level can be too high.", "The remaining notes are on the crystal's structure and ground state.", "r²SCAN can give a metal moments that are too large, or that the real one lacks, and can choose the wrong order."], "structure": {"cell": {"a": 10.304, "b": 3.555, "c": 6.445, "beta": 124.87}, "sites": [["Y", "4i", 0.4372, 0, 0.684], ["Mn", "4i", 0.2056, 0, 0.0897], ["B", "4i", 0.1857, 0, 0.7437], ["C", "2a", 0, 0, 0]], "relaxed_in": "r²SCAN", "starting_structure": "a calculated one from the Alexandria database"}, "values": {"filled_shells": {"Y 4d": {"electrons_per_atom": 2.0, "centre_eV": null, "lower_mark_eV": null, "upper_mark_eV": -0.6}, "Mn 3d": {"electrons_per_atom": 5.7, "centre_eV": -2.62, "lower_mark_eV": -4.9, "upper_mark_eV": -0.7}, "B 2p": {"electrons_per_atom": 2.6, "centre_eV": -2.58, "lower_mark_eV": -4.5, "upper_mark_eV": -1.2}, "C 2p": {"electrons_per_atom": 3.3, "centre_eV": -3.67, "lower_mark_eV": -4.8, "upper_mark_eV": -1.7}}, "states_at_the_fermi_level_per_eV_per_atom": 0.44, "mean_states_per_eV_per_atom_in_ranges_from_the_fermi_level": {"−1.5 to 0 eV": 0.45, "−0.3 to 0 eV": 0.36, "0 to 0.3 eV": 0.52, "0 to 1.5 eV": 0.61}, "shares_at_the_fermi_level_percent": {"Mn 3d": 49, "Y 4d": 32, "B 2p": 9, "C 2p": 5, "the rest": 6}, "states_at_the_fermi_level_per_eV_per_atom_of_its_element": {"Y 4d": 0.49, "Mn 3d": 0.75, "B 2p": 0.14, "C 2p": 0.15}}, "ground_state": {"method": "r²SCAN", "program": "our DFT code", "energy_above_hull_meV_per_atom": 67, "magnetic_order": "ferromagnetic"}, "notes_on_the_results": {"notes": ["Part of Y 4d lies far down, among the s bands, which pull its lower mark down to −8.2 eV, and can pull its centre too, which comes out at −3.01 eV, so neither is given as a value.", "Within 1.5 eV of the Fermi level the density of states, per eV and atom and averaged over about 0.1 eV, is highest (0.80) at the lower end of that range. Within 1.5 eV of the Fermi level it is lowest (0.29) at −0.30 eV."]}, "run_times": {"this_property": ["Our DFT code, r²SCAN single point with density of states (7 atoms, 11×11×11 k-mesh, 21×21×21 k-mesh for the density of states, spin-polarised): 1.8 min on 16 vCPUs (AMD EPYC)."]}}